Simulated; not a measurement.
{"property": "charge levels of a point defect", "host": "rutile SnO₂", "formula": "SnO2", "space_group": "P4_2/mnm", "defect": "Mg on a site of Sn", "symbol": "Mg_Sn", "method": "The defects' values and the gaps are calculated by DFT, and not measured. The main ones are the hybrid HSE06's, with PBE0's and r²SCAN's beside them where those were obtained. The program is the DFT code, a plane-wave PAW code, at 420 eV, with one mean-value k-point in each supercell. In every functional the cell is held at r²SCAN's lattice, and the host's sites and the distances between them are r²SCAN's. At each charge r²SCAN relaxed many starts in the small cell (sites, bonds made or broken, spins and random moves), and the best of those in the main cell. HSE06 then relaxed the best few at the charges that might be stable, with further starts where a carrier might settle on one atom. PBE0, whose gap is wider, relaxed HSE06's lowest states again. Charged cells have Kumagai and Oba's correction (Phys. Rev. B 89, 195205), by our own code, with the static permittivity. Band edges are the perfect crystal's in the same functional, a hybrid's from a coarse mesh plus r²SCAN's change to a fine one, and they aren't shifted to the measured gap. As a check of the size, r²SCAN's lowest structures were relaxed again in the large cell. There is no spin–orbit coupling, dispersion term or vibrational energy. Each run's spin is collinear and fixed. Open shells with no net spin were tried only on dangling bonds in a covalent crystal, or where some moments had turned over by themselves. Holes on separate anions were mostly tried only with parallel spins, so their net spin is undecided.", "known_error": "Against 60 measured levels of pairs, most of them in Si and none a deep one in an oxide, this method's HSE06 missed by 0.09 eV on average and by at most 0.42, so close levels or spins may be in the wrong order, and 14 of the 60 came out metastable or at or beyond a band's edge. Against 18 measured binding energies HSE06 missed by 0.21 eV on average and by at most 0.74, nearly always binding too strongly. Other functionals' values weren't checked against measurements. Levels in wide-gap oxides and nitrides are probably less sure, since they move with the share of exact exchange. The large cell moved about 95% of r²SCAN's levels and bindings by 0.09 eV or less, though it tends to move a layered host's further. Searching 61 defects again, with three times the random moves, found a lower state in HSE06 for 5 of them, by 0.2 to 0.5 eV, and at 7 of 183 stable charges.", "definitions": "Each charge has the lowest sites, shape and spin that were found for it, so a level may join states on unlike sites. Levels are thermodynamic. Stable charges, structures and unlabelled values are HSE06's. A level at or just beyond an edge is of a localised state, and may lie inside the real gap, above all where HSE06's is too narrow. Another functional's values are for the same charges, from its own valence band, and may lie outside its own gap. They're left out where no such state was obtained in it, or its lowest isn't counted. A state isn't counted if a carrier has over 30% of its weight spread on the far half of the atoms, so shallow, hydrogen-like levels are missing, and such a donor or acceptor shows as charged across the gap. Nor is one in which the host breaks down at an extreme charge, by joining its anions with more holes than the parts bring or by further atoms leaving their sites, though most that have a milder charge's shape do count, as do most pairs with v_O at +2. Such states weren't searched in full. A state's energy is its cell's less the perfect cell's, with its electrons exchanged at the valence band's top and no reservoir for its atoms. Its nearest atoms are in Å from its middle. An atom's moment is the spin in its share of the cell, which can be a neighbour's dangling bond's. A small v is a vacancy.", "notes_with_values_in_HSE06_unless_they_name_another_method": ["Some of these results are doubtful; see the notes after them."], "band_gap_eV": {"HSE06": 2.84, "PBE0": 3.55, "r2SCAN": 1.77}, "stable_charges_in_HSE06": [1, 0, -1, -2], "charge_transition_levels": [{"transition": "(+1/0)", "above_valence_band_eV": {"HSE06": 0.41, "PBE0": 0.8}, "below_conduction_band_in_HSE06_eV": 2.43}, {"transition": "(0/-1)", "above_valence_band_eV": {"HSE06": 0.94, "PBE0": 1.33, "r2SCAN": 0.07, "r2SCAN_in_the_large_cell": 0.06}, "below_conduction_band_in_HSE06_eV": 1.91}, {"transition": "(-1/-2)", "above_valence_band_eV": {"HSE06": 1.2, "PBE0": 1.59, "r2SCAN": 0.59, "r2SCAN_in_the_large_cell": 0.59}, "below_conduction_band_in_HSE06_eV": 1.64}], "states": [{"method": "HSE06", "charge": 2, "stable_for_fermi_levels_eV": null, "net_spin_μB": 4, "structure": "One Mg lies on a 6-fold site of Sn, with 6 O at 1.98 to 2.20 Å. Its largest moments, in μB, are 0.93 on O, 0.93 on O, 0.91 on O and 0.91 on O.", "energy_eV": {"HSE06": 4106.62}, "of_which_Kumagai_Oba_correction_eV": 0.301}, {"method": "HSE06", "charge": 1, "stable_for_fermi_levels_eV": [0.0, 0.41], "net_spin_μB": 3, "structure": "One Mg lies on a 6-fold site of Sn, with 6 O at 1.96 to 2.22 Å. Its largest moments, in μB, are 0.93 on O, 0.92 on O and 0.92 on O.", "energy_eV": {"HSE06": 4106.612}, "of_which_Kumagai_Oba_correction_eV": -0.001, "nearest_atoms": ["Mg 0.00 0.00 0.00", "O 1.18 1.56 0.00", "O 0.65 -0.93 -1.64", "O 0.65 -0.93 1.64", "O -1.72 -1.35 0.00", "O -1.20 0.98 -1.59", "O -1.20 0.98 1.59"], "next_state_found": {"method": "HSE06", "higher_by_eV": {"HSE06": 0.0}, "net_spin_μB": 1, "structure": "One Mg lies on a 6-fold site of Sn, with 6 O at 1.96 to 2.22 Å. Its largest moments, in μB, are 0.92 on O, 0.92 on O and -0.90 on O. With opposed moments it may be a broken-symmetry stand-in, in which case the true spin state and the gaps to other spins may differ."}}, {"method": "HSE06", "charge": 0, "stable_for_fermi_levels_eV": [0.41, 0.94], "net_spin_μB": 2, "structure": "One Mg lies on a 6-fold site of Sn, with 6 O at 2.00 to 2.22 Å. Its largest moments, in μB, are 0.91 on O and 0.91 on O.", "energy_eV": {"HSE06": 4107.02}, "of_which_Kumagai_Oba_correction_eV": 0, "nearest_atoms": ["Mg 0.00 0.00 0.00", "O 0.80 -0.80 -1.65", "O 0.80 -0.80 1.66", "O 1.26 1.64 0.00", "O -1.63 -1.28 0.00", "O -1.09 1.09 -1.59", "O -1.09 1.09 1.60"], "next_state_found": {"method": "HSE06", "higher_by_eV": {"HSE06": 0.1}, "net_spin_μB": 0, "structure": "One O lies between the sites, with 1 O at 1.46 Å, 1 Mg at 2.02 Å and 1 Sn at 2.14 Å. One Mg lies on a 6-fold site of Sn, with 6 O at 1.94 to 2.21 Å. A 3-fold site of O is empty, 1.07 Å from the O and 2.28 Å from the Mg. Those two atoms are 2.02 Å apart."}}, {"method": "HSE06", "charge": -1, "stable_for_fermi_levels_eV": [0.94, 1.2], "net_spin_μB": 1, "structure": "One Mg lies on a 6-fold site of Sn, with 6 O at 2.02 to 2.20 Å. Its largest moments, in μB, are 0.91 on O.", "energy_eV": {"HSE06": 4107.955}, "of_which_Kumagai_Oba_correction_eV": 0.299, "nearest_atoms": ["Mg 0.00 0.00 0.00", "O 0.88 -0.88 -1.59", "O -1.55 -1.38 0.09", "O 1.38 1.55 0.09", "O 0.86 -0.86 1.70", "O -0.99 1.00 -1.56", "O -1.01 1.01 1.67"], "next_state_found": {"method": "HSE06", "higher_by_eV": {"HSE06": 0.08}, "net_spin_μB": 1, "structure": "One Mg lies on a 6-fold site of Sn, with 6 O at 1.98 to 2.18 Å. Its largest moments, in μB, are 0.89 on O."}}, {"method": "HSE06", "charge": -2, "stable_for_fermi_levels_eV": [1.2, 2.84], "net_spin_μB": 0, "structure": "One Mg lies on a 6-fold site of Sn, with 6 O at 2.09 to 2.10 Å.", "energy_eV": {"HSE06": 4109.156}, "of_which_Kumagai_Oba_correction_eV": 0.907, "nearest_atoms": ["Mg 0.00 0.00 0.00", "O -1.48 -1.47 0.00", "O 1.48 1.48 0.00", "O 0.93 -0.94 -1.63", "O -0.93 0.94 -1.63", "O -0.93 0.94 1.63", "O 0.93 -0.94 1.63"]}], "search": {"charges_tried": [-4, -3, -2, -1, 0, 1, 2], "r2SCAN_relaxations_in_the_small_cell": 362, "r2SCAN_relaxations_in_the_main_cell": 29, "HSE06_relaxations": 42}, "host_crystal": {"lattice": "relaxed in r²SCAN", "primitive_cell_Å": ["0.0000 0.0000 3.2003", "4.7600 0.0000 0.0000", "0.0000 4.7600 0.0000"], "atoms_Å": ["Sn 0.0000 0.0000 0.0000", "Sn 2.3800 2.3800 1.6002", "O 1.4560 1.4560 0.0000", "O 3.3040 3.3040 0.0000", "O 0.9240 3.8361 1.6002", "O 3.8361 0.9240 1.6002"], "static_permittivity_in_r2SCAN_xx_yy_zz": [11.9, 11.9, 9.6], "supercells": {"small": {"atoms": 72, "nearest_image_Å": 9.6}, "main": {"atoms": 120, "nearest_image_Å": 12.4, "matrix": [[-2, 2, -1], [2, -1, -2], [-2, -2, 1]], "k_point": [0.188, -0.23, 0.25]}, "large": {"atoms": 288, "nearest_image_Å": 16.5}}}, "notes_on_the_results": {"notes_with_values_in_HSE06_unless_they_name_another_method": ["Mg_Sn(+1) has another spin within 0.1 eV, so its spin is undecided.", "Mg_Sn(+1) has a state in which atoms of the host have joined or left their sites to take the further holes, which isn't counted. It would lie under the less positive charges for a Fermi level below 0.57 eV. The state that is given lies 0.17 eV above it.", "Mg_Sn(+2) has a state in which atoms of the host have joined or left their sites to take the further holes, which isn't counted. It would lie under the less positive charges for a Fermi level below 0.91 eV."]}, "run_times": ["search of many r²SCAN relaxations, four at a time, in the small cell, 7 runs (72 atoms): 284 to 2,738 s each on 16 vCPUs (AMD EPYC, Intel Xeon).", "r²SCAN relaxation, in the main cell, 30 runs: 38 to 283 s each on 8 vCPUs (AMD EPYC, Intel Xeon).", "HSE06 band edges, in the primitive cell (6 atoms): 9 s on 32 vCPUs (AMD EPYC).", "r²SCAN band edges, in the primitive cell, 2 runs (6 atoms): 8 s each on 32 vCPUs (AMD EPYC).", "HSE06 relaxation, in the main cell, 42 runs: 6 to 26 s each on one H100.", "HSE06 relaxation, in the main cell: 771 s on 16 vCPUs (AMD EPYC).", "r²SCAN relaxation, in the large cell, 6 runs: 4 to 12 s each on one H100.", "PBE0 relaxation, in the main cell, 6 runs: 5 to 8 s each on one H100.", "PBE0 band edges, in the primitive cell (6 atoms): 8 s on 32 vCPUs (AMD EPYC)."]}